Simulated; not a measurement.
{"material": "MnCu₂Al on InGaP₂(110)", "family": "metallic compounds on III–V and II–VI semiconductors", "design": {"semiconductor": "InGaP2", "face": "(110)", "contact": "MnCu2Al"}, "method": "Our DFT code. The contact is strained by up to 7% to fit the semiconductor's face, in up to eight orientations. For each, the learned potential PET-MAD searches where the two crystals end and how their outer atoms lie. Cells are ranked by its interface energy plus its energy for straining 1 nm of the contact. The lowest four, of those within 0.4 J/m² of the lowest, are relaxed in r²SCAN with PAW at 480 eV. Each alternates semiconductor and contact, with no vacuum and two interfaces, which are searched separately. Unless the face is polar, its barrier is the mean of the two. The electrostatic potential in the semiconductor's middle places the bulk's HSE06 band edges against r²SCAN's Fermi level, and the result is the mean over the cells. A cell's k-mesh is shifted to leave out the zone's centre and its other high-symmetry points, so that r²SCAN's narrow gap holds the Fermi level back less. VASP supplied the edges' small steps from the k-mesh to the true extrema, and the valence edge's rise by spin–orbit coupling.", "check_against_measurements": {"summary": "This method failed its comparison with measurements on such contacts. Against 47 published barriers of cleanly laid contacts on III–V crystals, nearly all pure metals and two on an antimony-covered face, it was 0.30 eV off (root mean square), and 0.19 eV too low on average. The difference between two contacts on one crystal was 0.22 eV off, which is worse than the 0.17 eV of predicting none, though the difference between two semiconductors under one metal did beat that. These compounds, the ordered alloys and interface energies are unchecked. So these values are this method's, and aren't known to be a real contact's.", "properties": {}}, "no_result": "3 of its 3 cells gave no result, as their electrons didn't reach self-consistency, their distances or energies were impossible, or their runs were lost.", "run_times": ["structure search with the learned potential PET-MAD, 3 runs (115 to 161 atoms): 565 to 1,037 s each on 16 vCPUs (AMD EPYC)."]}